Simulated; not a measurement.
{"fragment": "I2", "formula": "I2", "face": "NiSi₂(111)", "about": "Part of a network of reactions for the thermal atomic layer deposition of NiSi2 on itself. The slab was cut from the crystal at rev-vdW-DF2's lattice (a = 5.437 Å), and is 10.9 Å thick, with its lowest 50% of atoms held and Si outermost. In rev-vdW-DF2 it had the lowest surface energy of 18 endings of 9 low-index faces that aren't polar, each in its smallest cell, at chemical potentials midway between those of the film's equilibria with its two neighbouring solids. In rev-vdW-DF2's tests of this slab with Cl, CO and an adatom, a finer k-mesh than the energies' moved an energy of adsorption by up to 0.02 eV (2.5%), a wider cell (where the site was the same) by 0.009 eV (1.1%), and more held layers by 0.01 eV (1.2%), where the percentages are of those energies' mean size.", "method": "Plane-wave PAW DFT. rev-vdW-DF2 made the structures and vibrations, from starts that learned potentials proposed, and r²SCAN+rVV10, optB88-vdW and RPBE are single points on those structures. optB88-vdW is close kin to rev-vdW-DF2, so their agreement shows little, and RPBE has no dispersion, so it binds large fragments too weakly. A star marks what is adsorbed. Each fragment is alone in its cell on a clean face, where a film that grows is crowded and rough. Energies are electronic, with no zero-point energy unless they say so. The slab is Ni36Si72, with its lowest 54 atoms held, in a cell of 1.15 nm² by 30 Å, with a dipole correction. Its k-mesh is 2×2 shifted for structures and 3×3 shifted for energies, which are extrapolated from a Gaussian smearing of 0.2 eV. Each energy had a search for lower electronic states. rev-vdW-DF2's also tested for a magnet, and the other methods have spin only where it found one. Free molecules and solids were relaxed in rev-vdW-DF2 too, in cells and meshes of their own, and each method has one cutoff for them and the slab. Atoms count as bonded within 1.22 times the sum of their covalent radii plus 0.1 Å, and hollows of different stacking aren't told apart. Wavenumbers are with the slab held still, so by the reduced mass the stretch of a bond to one of its atoms is too low, by up to about half where that atom is much the lighter.", "search": "The learned potential PET-MAD relaxed 40 starts, which were made by docking it at random sites. It then tried 16 changes to the lowest. Another learned potential relaxed 48 more starts. DFT relaxed 5 of the proposed structures.", "known_errors": ["Against 9 binding energies of H, O and small molecules on Ru, Rh and Ir, derived from measurements, the mean absolute error was 0.33 eV (29% of the mean size) in rev-vdW-DF2, 0.49 (43%) in r²SCAN+rVV10, 0.33 (29%) in optB88-vdW and 0.29 (25%) in RPBE. In rev-vdW-DF2, all of them were too strong. RPBE's error is mostly that of NH₃ and two alkanes, which it binds too weakly or not at all. In rev-vdW-DF2, 7 differences between them of over 0.2 eV (0.61 on average) were 25% off, and 100% had the right sign. So rev-vdW-DF2 missed our pass mark (0.2 eV and 25%, with differences under 50% off and 85% right in sign). Trends between faces are barely tested. No measured case had a halogen, a precursor or a large ligand, or was on Mo or a compound.", "A random 75 early fragments were searched again, about three times as hard and from another seed. In rev-vdW-DF2 that found a state over 0.1 eV lower (3% of a mean formation energy) in 6 of them, by at most 0.8 eV. The larger ones among them had had about 50 to 65 starts on PET-MAD, where later ones have 112."], "first_starts_that_became_something_else_on_PET-MAD": {"2 I*": 31}, "adsorption_energy_eV": {"reaction": "I2(g) → I2*", "rev-vdW-DF2": -0.95, "r²SCAN+rVV10": -0.95, "optB88-vdW": -0.98, "RPBE": -0.45, "range": "0.53 eV, 64% of their mean size (0.03 eV without RPBE)", "signs": "agree"}, "formation_energy_eV": {"reaction": "2 HI(g) → I2* + H2(g)", "rev-vdW-DF2": -0.94, "r²SCAN+rVV10": -0.85, "optB88-vdW": -1.03, "RPBE": -0.37, "range": "0.66 eV, 83% of their mean size (0.18 eV without RPBE)", "signs": "agree"}, "desorption": {"about": "Whole, by detailed balance with an ideal gas, assuming that every collision sticks with no barrier, on 15 sites a nm². It may react sooner. The adsorbate's atoms vibrate harmonically on a rigid slab, with imaginary modes and those under 50 cm⁻¹ raised to that, which understates the entropy of what is loosely bound.", "°C": [200, 300, 400], "rev-vdW-DF2_zero_point_change_on_adsorbing_eV": 0.01, "free_energy_of_adsorption_at_10_Pa_eV": {"rev-vdW-DF2": [0.19, 0.42, 0.65], "r²SCAN+rVV10": [0.2, 0.43, 0.66], "optB88-vdW": [0.17, 0.39, 0.62], "RPBE": [0.7, 0.93, 1.16]}, "log10_rate_constant_per_s": {"rev-vdW-DF2": [5.8, 7.4, 8.5], "r²SCAN+rVV10": [5.8, 7.4, 8.5], "optB88-vdW": [5.5, 7.1, 8.3], "RPBE": [11.2, 11.8, 12.3], "range": [5.7, 4.7, 4.0], "range_without_RPBE": [0.3, 0.3, 0.2]}}, "in_rev-vdW-DF2": {"bonded": "I to 1 Ni and 1 Si", "bonds_to_the_slab_Å": {"I1–Si(s)": [2.7], "I1–Ni(s)": [3.02]}, "own_bonds_Å": {"I1–I2": 2.94}, "bader_charge_e": -0.28, "bader_charges_e": {"I1": -0.04, "I2": -0.25}, "work_function_eV": {"clean": 4.74, "with_it": 5.55}, "d_band_centre_of_the_bonded_atoms_when_clean_eV": -2.67, "largest_move_of_a_slab_atom_Å": 0.05, "wavenumbers_cm-1": "7 9 31 41 75 129", "poses_and_their_eV_above_it_on_the_structures_mesh": [["I to 1 Ni and 1 Si", 0.0], ["I to 1 Si", 0.02]], "structure_Å": "I1 0.00 0.00 2.20; I2 -0.01 1.00 4.97; Ni(s) -0.01 -0.73 -0.73; Si(s) -0.01 1.52 -0.03"}, "run_times": ["a search for a fragment's poses with the learned potential PET-MAD (110 atoms): 169 s on 16 vCPUs (Intel Xeon).", "relaxations with a learned potential, and not DFT (110 atoms): 14 s on one shared H100.", "rev-vdW-DF2 relaxation of a slab, 6 runs (108 to 110 atoms): 33 to 352 s each on 16 vCPUs (AMD EPYC, Intel Xeon).", "rev-vdW-DF2 single point on a slab, with a search for lower electronic states, 4 runs (108 to 110 atoms): 26 to 1,467 s each on 16 vCPUs (AMD EPYC, Intel Xeon).", "r²SCAN+rVV10 single point on a slab, with a search for lower electronic states, 2 runs (108 to 110 atoms): 154 to 335 s each on 16 vCPUs (AMD EPYC).", "optB88-vdW single point on a slab, with a search for lower electronic states, 2 runs (108 to 110 atoms): 47 to 59 s each on 16 vCPUs (AMD EPYC).", "RPBE single point on a slab, with a search for lower electronic states, 2 runs (108 to 110 atoms): 34 to 44 s each on 16 vCPUs (AMD EPYC).", "rev-vdW-DF2 force constants of an adsorbate by finite differences in the DFT code (110 atoms): 182 s on 16 vCPUs (AMD EPYC)."]}